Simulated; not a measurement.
{"formula": "YSc2AuC", "space_group": "P4/mmm", "property": "Mössbauer parameters", "of": {"nucleus": "197Au"}, "method": {"name": "r²SCAN", "program": "dft", "known_error": "Those of linear gold(I) were 11 to 38% too small, and those of square-planar gold(III) up to 1.9 mm/s off, most of all where the measured one is near zero."}, "notes": ["Spin–orbit coupling is left out, which can move the gradients at and beside Au. In our tests it moved some heavy elements' by next to nothing, and Bi's in Bi₂Se₃ by over half.", "The line was fitted to shifts from −1.47 to +2.45 mm/s, so one outside that range may be further off."], "structure": {"cell": {"a": 4.44, "c": 4.944}, "sites": [["Y", "1a", 0, 0, 0], ["Sc", "2e", 0, 0.5, 0.5], ["Au", "1c", 0.5, 0.5, 0], ["C", "1b", 0, 0, 0.5]], "relaxed_in": "r²SCAN", "starting_structure": "a calculated one from the Alexandria database"}, "values": {"sites": {"Au": {"isomer_shift_mm_per_s": null, "quadrupole_splitting_mm_per_s": -3.09, "Vzz_1e21_V_per_m2": -29.2, "asymmetry": 0, "Vzz_axis": "along c"}}}, "ground_state": {"method": "r²SCAN", "program": "dft", "energy_above_hull_meV_per_atom": 57, "magnetic_order": "none"}, "notes_on_the_results": {"notes": ["The parameters are for atoms at rest. Velocities are for the γ ray of 77.3 keV. The splitting has the sign of eQVzz, for the ground level's tabulated quadrupole moment Q of +547 mb (Stone, IAEA, INDC(NDS)-0833, 2021).", "At Au the isomer shift comes out as +4.68 mm/s.", "By Löwdin's projections in the DFT code, Au's d orbitals hold 9.60 electrons, and dxy + dx²−y² − (dxz + dyz)/2 − dz² is −0.01, with z along the axis of Vzz. These counts move charge from anions to cations, so they compare only between sites with like neighbours, and to about 0.03 electron. A positive imbalance makes Vzz more positive, but uneven p orbitals, which aren't counted, often outweigh it.", "The isomer shift is against a source in Pt, from the density at the nucleus by a straight line that is fitted to the measured shifts of 12 sites. It misses those by nearly a fifth of their range, so the shift isn't given as a value."]}, "run_times": {"this_property": ["r²SCAN single point with electric field gradients (5 atoms, 4,050 k-points): 42 s on 4 vCPUs (Intel Xeon).", "r²SCAN single point with electric field gradients on a coarser k-mesh as a check (5 atoms, 1,764 k-points): 18 s on 4 vCPUs (Intel Xeon).", "r²SCAN single point (5 atoms, 896 k-points): 11 s on 4 vCPUs (AMD EPYC).", "Together these used 4.7 vCPU-minutes."]}}